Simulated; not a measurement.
{"formula": "PdPtGe4", "space_group": "Pnc2", "property": "optical response and colour of a metal", "method": {"name": "r²SCAN", "program": "dft", "known_error": "In our tests on 21 metals, its reflectance near 633 nm missed the measured one by 4 percentage points in the median, but by 19 to 28 in copper, TiN and AuAl₂, and in an earlier test by 38 in VN."}, "notes": ["The spectrum is that of independent particles, without local fields or spin–orbit coupling. The free electrons' damping isn't calculated, but taken as 0.1 eV. The transitions between bands are smeared by 0.1 eV, and their lifetimes, which would smooth peaks and dips, are left out.", "A reflectance is a flat surface's at normal incidence, and the colour is that of its mirror reflection in daylight. They and ε are means over polarisations. The film is free-standing and has that mean ε, and the sunlight is AM1.5G. The sphere is far smaller than the wavelength, and a value for a range is a mean over photon energy.", "The lowest plasmon is taken as the first energy at which ε₁ rises through zero with an ε₂ under 2, or under 5 if that zero is sharp. The strongest peak of energy loss can lie far higher. Over 8 eV ε₁ often grazes zero, so the plasmon can be many eV wide, and another zero could have counted. Its energy hasn't been tested against measurement."], "structure": {"cell": {"a": 5.419, "b": 5.808, "c": 6.865}, "sites": [["Pd", "2a", 0, 0, 0], ["Pt", "2b", 0.5, 0, 0.2071], ["Ge", "4c", 0.1963, 0.1763, 0.702], ["Ge", "4c", 0.3045, 0.6776, 1.0044]], "relaxed_in": "r²SCAN", "starting_structure": "a calculated one from the Alexandria database"}, "values": {"unscreened_plasma_energy_of_free_electrons_eV": 3.79, "least_unscreened_plasma_energy_over_polarisations_eV": 3.15, "polarisation_of_plasmon_and_onset": "along a", "lowest_plasmon_eV": 18.04, "interband_onset_eV": null, "reflectance_percent": {"450 nm": 56, "550 nm": 53, "633 nm": 55, "650 nm": 56}, "permittivity_at_633_nm": {"ε1": 0.8, "ε2": 23}, "interband_ε2": {"0.5 eV": 40, "0.75 eV": 26, "1 eV": 29, "1.25 eV": 36, "1.5 eV": 36, "2 eV": 22, "3 eV": 19, "5 eV": 10}, "colour_CIELAB": {"L*": 78, "a*": 1, "b*": -2, "C*": 2}, "sunlight_absorbed_by_an_opaque_piece_percent": 42, "daylight_through_a_10_nm_film_percent": 19, "width_of_hyperbolic_range_eV": 0.0, "absorption_of_a_small_sphere_in_water_um2_per_um3": {"400 to 700 nm": 11, "700 to 1350 nm": 3.8}, "mean_interband_ε2_from_800_to_2500_nm": 32}, "ground_state": {"method": "r²SCAN", "program": "dft", "energy_above_hull_meV_per_atom": 84, "magnetic_order": "none"}, "notes_on_the_results": {"notes": ["The free electrons' plasma energy is 3.79 eV (4.2 along a, 3.9 along b and 3.1 along c). The plasmon is given for light polarised along a, where the crystal conducts best. That polarisation's ε₁ first rises through zero at 0.80 eV, but with an ε₂ of 34 that is too damped to count as a plasmon. The lowest zero that is sharp, or has little loss, is the plasmon at 18.04 eV.", "Up to 8 eV, the mean ε₂ of the transitions between bands has a local peak of 36 at 1.4 eV. For light polarised along a, the ε₂ of the transitions between bands is already over 1 at 0.3 eV, the lowest energy that is looked at, so no onset is given. A clear window, in which it stays under 1 just above the plasmon, is looked for only where the plasmon lies under 5 eV.", "At 633 nm, by axis, ε is −5.6 + 27i along a, 4.2 + 22i along b and 3.8 + 20i along c. Depending on the polarisation, it reflects 62% along a, 53% along b and 51% along c, a contrast of 12 points by the unrounded values.", "The absorption of a small sphere of it in water has no strong, clear peak between 0.5 and 5 eV, but rises to 54 μm² per μm³ by 5 eV. The sphere's plasmon needs ε₁ near −3.5 and a small ε₂.", "From 1.57 eV to 3.36 eV, ε₁ is negative for one polarisation and positive for another, and that is the widest of several such stretches. But to count as hyperbolic it has to be larger in size than ε₂ in both, and no such range is 0.05 eV wide. Within that stretch it comes nearest at 2.57 eV, where ε is −6.5 + 24i along a, 2.3 + 24i along b and 5.4 + 20i along c."]}, "run_times": {"this_property": ["r²SCAN single point with independent-particle optics (12 atoms, 300 k-points, 150-point k-mesh for the optics, 177 bands, k·p interpolation between the k-points): 5.1 min on 4 vCPUs (Intel Xeon)."]}}